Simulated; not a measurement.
{"material": "amorphous SiO₂/largely crystalline HfO₂ with an oxide layer of 50% Ag and 50% Y, at 10.9×10¹⁴ cations/cm²", "family": "thinner and thicker dipole layers between amorphous silica and largely crystalline hafnia", "design": {"dopant": "Ag", "codopant": "Y", "share": 50, "cations": 12}, "added_cations_1e14_per_cm2": {"Ag": 5.44, "Y": 5.44}, "method": "Learned potentials made this structure. NEP89 quenched the two films, and PET-MAD relaxed them, and then, with every mass set to 25 u, melted the middle of the stack at 5000 K, held it at 3200 K for 4.5 ps, cooled it to 1400 K in 9 ps and then to 100 K, and relaxed it. r²SCAN at 500 eV (PAW, Γ point, dipole correction) then relaxed it for up to 12 steps, towards 0.12 eV/Å. Atoms tagged 0 stayed where the potentials put them, and those tagged 2 moved as one body. The undoped stacks' and crystalline oxides' values were calculated beforehand in the DFT code, with the same PAW files. A threshold shift is the vacuum step of a blank, which is the same stack with a layer of HfO₂, less this stack's. The blank's layer has as many cations as this one. What HSE06 adds to the blank is taken from a blank with eight. No cell was tested for whether bonds still join the silica to the hafnia.", "check_against_measurements": "At this dose the method failed its check. With La, Al and Y, mean shifts from the blank were 0.37 V off, where predicting no shift gives 0.29, though the three came out in the measured order. From the stack with no layer, which wasn't the check's zero, they were 0.20 V off. The measured values were interpolated or scaled from other doses, and the other elements and quantities are unchecked at this one. No measured shift was compared for Ag. Measured with Y alone, in other stacks: −0.14 V for 0.1 nm of its oxide, and −0.22 V for 0.7 nm (Zheng et al., IEEE Transactions on Electron Devices, 2022).", "limits": "There is no silicon channel, gate metal or fixed charge, and the layer was put at the interface by hand. The potentials have no explicit long-range electrostatics. PET-MAD's energies favour large dipoles more than r²SCAN's do, so it probably exaggerates differences between layers. The slab's free faces can set its gap. The melt's height is fixed by an assumed volume for each oxide, which the added thickness mostly repeats.", "note": "This is one small glass. Its step scatters from glass to glass by 0.6 to 1.2 V, depending on the layer, so only the mean of many is a prediction. A state's shares are as the DFT code divides it among the atoms, and another division would give other shares.", "zero_of_the_shifts": "The blank only adds HfO₂ to HfO₂, which should shift nothing, yet its vacuum step lies 0.41 ± 0.05 V from that of the stack with no layer, for an unknown cause. So the zero of these shifts is unsure by about that much, and those from the blank were mostly more negative than the measured ones.", "threshold_shift_of_all_cells_V": {"mean": -1.019, "standard_error": 0.088, "cells": 117, "mean_from_the_stack_with_no_layer": -0.579}, "r2SCAN": {"vacuum_step_hafnia_less_silica_eV": -1.285, "slab_gap_eV": 2.882, "highest_filled_state_shares": {"O": 0.36, "Si": 0.01, "Hf": 0.01, "Ag": 0.62, "Y": 0.01}, "lowest_empty_state_shares": {"O": 0.5, "Si": 0.03, "Hf": 0.05, "Ag": 0.35, "Y": 0.07}, "threshold_shift_V": -0.458, "largest_force_left_eV_per_angstrom": 0.1, "dopants": {"Ag": {"effective_coordination_number": 3.56, "oxygen_bond_angstrom": 2.315, "share_of_its_oxygens_on_Si": 0.48, "share_of_its_oxygens_on_Hf": 0.52}, "Y": {"effective_coordination_number": 5.03, "oxygen_bond_angstrom": 2.257, "share_of_its_oxygens_on_Si": 0.35, "share_of_its_oxygens_on_Hf": 0.61}}, "Si_O_Si_bridges": 43, "oxygens_on_one_Si": 10, "O_O_bonds": 0}, "structure_from_the_learned_potentials": {"cell_angstrom": [10.5, 10.5, 30.0], "elements": "O O O O Si O O Si Si Si O O Si O O O O Si Si O O O O O Si Si O Si O O O O O Si Si Si O Si Si Si Si O O O O O O Si O O O O O O O O O O Si Si Si O O Si O O Si O O O Si O O O O O Hf O O Hf O O O O Hf O O O O O O O Hf O Hf O Hf O O Hf O O Hf Hf Hf Hf O Hf Hf O O Hf O O Hf O O O O O O Hf Hf O Hf O O O O O Hf Hf Hf O O Hf O Hf O O Hf O O O Ag Y O Ag Ag O Y Ag O Y O Y Ag Ag Y O O O O O Y O O O", "tags": "101101000001100010010001011001010111111110001101100101011110111010010001211112222122122111112211122211121112211212122121211121121212222212211222111111111111111111111111", "positions_angstrom": [[1.857, 10.409, 9.996], [8.428, 9.501, 7.372], [1.204, 2.635, 9.57], [1.587, 5.804, 10.667], [6.46, 1.243, 5.896], [8.82, 7.674, 12.003], [7.334, 5.438, 5.613], [0.918, 10.482, 6.41], [5.293, 10.36, 8.141], [8.407, 6.592, 6.071], [3.147, 2.494, 5.979], [0.284, 6.224, 12.98], [8.383, 7.179, 10.528], [2.041, 4.934, 5.949], [6.105, 4.55, 7.863], [6.341, 0.931, 7.488], [5.233, 10.351, 9.743], [0.314, 2.493, 8.223], [7.405, 8.448, 8.068], [9.773, 10.257, 9.539], [0.814, 1.424, 7.133], [8.409, 8.034, 5.241], [5.873, 8.886, 7.679], [4.826, 5.085, 10.199], [0.693, 5.272, 6.817], [5.244, 10.442, 11.372], [5.42, 1.56, 11.766], [3.574, 0.929, 6.024], [9.287, 2.164, 8.616], [5.317, 2.66, 9.451], [3.861, 0.274, 7.5], [3.744, 10.072, 11.849], [2.281, 0.068, 5.512], [0.712, 9.567, 9.215], [2.197, 10.487, 11.588], [1.277, 5.254, 12.178], [7.147, 6.177, 10.616], [0.673, 6.552, 9.563], [9.079, 1.172, 9.899], [9.403, 6.991, 13.394], [5.981, 8.961, 16.179], [7.872, 6.982, 7.563], [10.147, 10.115, 5.462], [5.003, 0.852, 5.226], [6.367, 9.645, 12.132], [0.848, 8.118, 9.848], [0.218, 3.897, 7.482], [6.345, 2.338, 10.664], [0.507, 3.842, 11.903], [9.927, 5.966, 6.046], [1.153, 6.205, 8.045], [2.562, 4.917, 13.077], [7.592, 0.254, 5.236], [1.304, 9.816, 12.685], [3.555, 4.084, 7.99], [7.519, 1.3, 10.274], [5.545, 5.665, 12.678], [6.813, 3.724, 11.333], [0.797, 2.481, 11.144], [6.264, 4.364, 6.231], [6.084, 5.202, 11.258], [5.278, 8.499, 17.579], [9.583, 6.314, 9.824], [4.898, 4.13, 8.903], [2.01, 1.659, 11.904], [6.743, 2.852, 5.781], [3.355, 4.049, 6.364], [9.898, 1.667, 11.214], [0.94, 9.397, 7.614], [4.732, 4.597, 5.676], [8.635, 9.6, 5.763], [7.774, 8.412, 9.647], [4.506, 9.381, 22.959], [9.676, 8.061, 14.537], [3.163, 9.283, 18.931], [7.508, 9.42, 16.454], [9.286, 4.106, 19.179], [7.275, 0.635, 24.718], [1.977, 9.379, 22.752], [0.735, 2.381, 24.341], [7.275, 7.637, 24.73], [5.947, 7.817, 20.485], [7.275, 4.13, 24.724], [4.832, 4.135, 24.767], [5.415, 2.047, 15.517], [4.832, 7.629, 24.769], [4.51, 2.383, 22.953], [8.399, 7.591, 21.15], [6.075, 0.486, 20.213], [9.423, 3.873, 17.208], [2.807, 2.138, 18.753], [9.596, 0.525, 14.753], [5.98, 2.382, 24.347], [9.754, 9.381, 22.961], [4.453, 7.598, 19.119], [0.163, 5.508, 19.76], [6.835, 2.309, 20.723], [4.833, 0.634, 24.769], [7.226, 5.89, 22.769], [5.979, 9.381, 24.35], [2.946, 6.217, 19.003], [8.743, 9.375, 19.252], [9.547, 0.868, 19.394], [0.73, 5.882, 24.343], [1.959, 2.187, 20.494], [2.16, 9.405, 20.622], [8.04, 2.375, 19.13], [3.392, 7.632, 23.238], [5.974, 5.882, 24.35], [0.065, 2.68, 19.887], [0.836, 0.294, 20.042], [8.639, 7.633, 23.252], [3.139, 0.645, 21.183], [7.225, 9.383, 22.765], [6.773, 5.745, 20.511], [4.509, 5.884, 22.95], [10.087, 4.135, 24.772], [8.227, 4.144, 21.069], [2.028, 7.635, 24.716], [8.462, 0.671, 21.168], [9.755, 5.885, 22.957], [1.89, 6.033, 20.635], [7.224, 9.388, 20.68], [9.592, 0.948, 17.406], [3.395, 4.133, 23.235], [5.689, 3.885, 20.48], [2.746, 4.113, 20.858], [1.982, 2.384, 22.752], [3.275, 7.63, 21.119], [2.028, 4.129, 24.709], [9.308, 2.252, 15.867], [3.397, 0.632, 23.236], [8.643, 4.134, 23.25], [10.088, 0.633, 24.77], [9.758, 2.385, 22.958], [0.734, 9.379, 24.342], [1.489, 10.144, 16.272], [8.645, 0.633, 23.247], [2.028, 0.63, 24.706], [5.864, 7.66, 15.189], [9.615, 7.399, 19.446], [1.979, 5.888, 22.757], [10.086, 7.63, 24.774], [7.23, 2.388, 22.763], [6.822, 0.642, 17.846], [1.296, 0.683, 14.412], [10.218, 7.539, 17.558], [8.074, 10.206, 13.398], [5.275, 7.922, 12.932], [0.77, 7.878, 20.482], [9.742, 9.334, 16.299], [3.962, 3.321, 12.363], [4.919, 3.875, 14.862], [6.31, 5.583, 14.677], [8.33, 5.885, 13.968], [4.059, 4.088, 18.582], [9.416, 5.696, 15.976], [1.388, 6.228, 17.145], [2.553, 3.812, 15.054], [5.126, 2.332, 17.394], [7.385, 2.467, 15.319], [5.491, 5.842, 18.914], [3.273, 1.705, 15.216], [8.184, 5.894, 19.085], [3.234, 0.384, 17.277], [0.556, 2.774, 15.01], [5.148, 10.362, 15.794], [2.861, 4.726, 16.874]]}, "structure_after_r2SCAN": {"cell_angstrom": [10.5, 10.5, 30.0], "elements": "O O O O Si O O Si Si Si O O Si O O O O Si Si O O O O O Si Si O Si O O O O O Si Si Si O Si Si Si Si O O O O O O Si O O O O O O O O O O Si Si Si O O Si O O Si O O O Si O O O O O Hf O O Hf O O O O Hf O O O O O O O Hf O Hf O Hf O O Hf O O Hf Hf Hf Hf O Hf Hf O O Hf O O Hf O O O O O O Hf Hf O Hf O O O O O Hf Hf Hf O O Hf O Hf O O Hf O O O Ag Y O Ag Ag O Y Ag O Y O Y Ag Ag Y O O O O O Y O O O", "tags": "101101000001100010010001011001010111111110001101100101011110111010010001211112222122122111112211122211121112211212122121211121121212222212211222111111111111111111111111", "positions_angstrom": [[1.819, 10.407, 9.998], [8.428, 9.501, 7.372], [1.193, 2.623, 9.576], [1.51, 5.795, 10.719], [6.46, 1.243, 5.896], [8.683, 7.552, 12.034], [7.334, 5.438, 5.613], [0.918, 10.482, 6.41], [5.293, 10.36, 8.141], [8.407, 6.592, 6.071], [3.147, 2.494, 5.979], [0.103, 6.09, 13.02], [8.323, 7.124, 10.519], [2.041, 4.934, 5.949], [6.105, 4.55, 7.863], [6.341, 0.931, 7.488], [5.188, 10.33, 9.734], [0.314, 2.493, 8.223], [7.405, 8.448, 8.068], [9.741, 10.233, 9.506], [0.814, 1.424, 7.133], [8.409, 8.034, 5.241], [5.873, 8.886, 7.679], [4.781, 5.068, 10.2], [0.693, 5.272, 6.817], [5.172, 10.389, 11.357], [5.402, 1.489, 11.756], [3.574, 0.929, 6.024], [9.287, 2.164, 8.616], [5.295, 2.65, 9.445], [3.861, 0.274, 7.5], [3.677, 10.05, 11.853], [2.281, 0.068, 5.512], [0.689, 9.553, 9.213], [2.136, 10.476, 11.596], [1.162, 5.202, 12.208], [7.085, 6.116, 10.573], [0.642, 6.538, 9.57], [9.054, 1.148, 9.875], [9.214, 6.837, 13.427], [5.634, 8.648, 16.273], [7.872, 6.982, 7.563], [10.147, 10.115, 5.462], [5.003, 0.852, 5.226], [6.269, 9.516, 12.076], [0.823, 8.104, 9.842], [0.218, 3.897, 7.482], [6.308, 2.291, 10.66], [0.412, 3.794, 11.882], [9.927, 5.966, 6.046], [1.153, 6.205, 8.045], [2.412, 4.836, 13.144], [7.592, 0.254, 5.236], [1.213, 9.759, 12.641], [3.555, 4.084, 7.99], [7.493, 1.277, 10.243], [5.464, 5.586, 12.674], [6.76, 3.676, 11.346], [0.756, 2.442, 11.138], [6.264, 4.364, 6.231], [6.038, 5.156, 11.257], [4.886, 8.244, 17.676], [9.546, 6.3, 9.808], [4.898, 4.13, 8.903], [1.96, 1.636, 11.92], [6.743, 2.852, 5.781], [3.355, 4.049, 6.364], [9.871, 1.611, 11.198], [0.94, 9.397, 7.614], [4.732, 4.597, 5.676], [8.635, 9.6, 5.763], [7.753, 8.385, 9.652], [3.982, 9.015, 22.998], [9.492, 7.914, 14.556], [2.685, 8.92, 18.964], [7.177, 9.05, 16.527], [8.838, 3.756, 19.236], [6.751, 0.269, 24.758], [1.453, 9.013, 22.792], [0.211, 2.015, 24.38], [6.751, 7.271, 24.77], [5.463, 7.485, 20.542], [6.751, 3.764, 24.764], [4.308, 3.769, 24.806], [5.072, 1.767, 15.554], [4.308, 7.263, 24.809], [3.987, 2.017, 22.993], [7.9, 7.206, 21.176], [5.606, 0.135, 20.24], [9.042, 3.551, 17.279], [2.4, 1.799, 18.807], [9.319, 0.251, 14.82], [5.456, 2.016, 24.387], [9.23, 9.015, 23.001], [3.997, 7.267, 19.165], [-0.292, 5.158, 19.793], [6.362, 1.964, 20.754], [4.309, 0.268, 24.809], [6.702, 5.524, 22.809], [5.455, 9.015, 24.39], [2.501, 5.856, 19.054], [8.303, 9.02, 19.313], [9.094, 0.522, 19.441], [0.206, 5.516, 24.383], [1.503, 1.829, 20.526], [1.678, 9.046, 20.652], [7.59, 2.031, 19.171], [2.868, 7.265, 23.278], [5.451, 5.516, 24.39], [-0.392, 2.325, 19.952], [0.379, -0.057, 20.063], [8.115, 7.267, 23.291], [2.655, 0.276, 21.228], [6.701, 9.017, 22.805], [6.323, 5.422, 20.547], [3.985, 5.518, 22.99], [9.563, 3.769, 24.811], [7.747, 3.793, 21.117], [1.504, 7.269, 24.756], [7.974, 0.317, 21.209], [9.231, 5.519, 22.997], [1.425, 5.678, 20.667], [6.756, 9.043, 20.71], [9.213, 0.642, 17.463], [2.871, 3.767, 23.275], [5.227, 3.54, 20.496], [2.266, 3.753, 20.923], [1.458, 2.018, 22.792], [2.797, 7.278, 21.156], [1.504, 3.762, 24.749], [8.994, 1.963, 15.917], [2.873, 0.266, 23.275], [8.119, 3.768, 23.29], [9.564, 0.267, 24.809], [9.234, 2.019, 22.997], [0.21, 9.013, 24.382], [1.167, 9.876, 16.338], [8.121, 0.267, 23.287], [1.504, 0.264, 24.746], [5.493, 7.331, 15.304], [9.155, 7.045, 19.464], [1.455, 5.522, 22.796], [9.562, 7.264, 24.814], [6.706, 2.021, 22.803], [6.465, 0.335, 17.861], [1.013, 0.421, 14.473], [9.83, 7.202, 17.602], [7.879, 10.042, 13.398], [5.27, 7.881, 13.089], [0.292, 7.516, 20.526], [9.427, 9.047, 16.365], [3.929, 3.292, 12.428], [4.647, 3.598, 14.818], [6.067, 5.317, 14.692], [8.118, 5.746, 14.002], [3.638, 3.752, 18.624], [9.088, 5.357, 16.005], [1.038, 5.925, 17.127], [2.236, 3.568, 15.026], [4.757, 2.066, 17.424], [7.065, 2.158, 15.383], [5.05, 5.529, 18.954], [2.956, 1.446, 15.263], [7.727, 5.537, 19.107], [2.907, 0.065, 17.35], [0.247, 2.509, 15.055], [4.835, 10.062, 15.842], [2.537, 4.438, 16.862]]}, "run_times": ["melt and quench of 2 cells with the learned potential PET-MAD, 64 runs (168 atoms): 2,908 to 5,626 s each on 4 vCPUs (AMD EPYC, Intel Xeon).", "r²SCAN relaxation, 120 runs (168 atoms): 112 to 866 s each on 16 vCPUs (AMD EPYC, Intel Xeon).", "HSE06 single point, 4 runs (168 atoms): 666 to 1,757 s each on 16 vCPUs (AMD EPYC, Intel Xeon)."]}